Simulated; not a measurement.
{"formula": "Li4GeS4", "space_group": "Pnma", "property": "electric field gradients and quadrupole couplings", "method": {"name": "r²SCAN", "program": "dft", "known_error": "In our tests on 74 crystals, 83 quadrupole couplings of various elements lay typically 10% from the measured ones, and within 25% four times in five, though small ones can be far off."}, "notes": ["The gradients are for atoms at rest. Vzz is the tensor's principal value of largest size. A coupling is the size of eQVzz/h, for the isotope's tabulated quadrupole moment Q (Stone, IAEA, INDC(NDS)-0833, 2021). A site's number counts its element's sites in the structure's order.", "The remaining notes are on the crystal's structure and ground state.", "The gap in r²SCAN is typically 20 to 30% too narrow, by our tests."], "values": {"sites": {"Li1": {"Vzz_1e21_V_per_m2": 0.13, "asymmetry": 0.35, "Vzz_axis": "at 89° to its shortest bond (to S)", "isotope": "7Li", "quadrupole_coupling_size_MHz": 0.125, "highest_NQR_line_MHz": 0.064}, "Li2": {"Vzz_1e21_V_per_m2": -0.066, "asymmetry": 0.61, "Vzz_axis": "along b", "isotope": "7Li", "quadrupole_coupling_size_MHz": 0.064, "highest_NQR_line_MHz": 0.034}, "Li3": {"Vzz_1e21_V_per_m2": -0.088, "asymmetry": 0.3, "Vzz_axis": "at 22° to its shortest bond (to S)", "isotope": "7Li", "quadrupole_coupling_size_MHz": 0.086, "highest_NQR_line_MHz": 0.043}, "Ge": {"Vzz_1e21_V_per_m2": 2.71, "asymmetry": 0.38, "isotope": "73Ge", "quadrupole_coupling_size_MHz": 12.8, "highest_NQR_line_MHz": 2.12}, "S1": {"Vzz_1e21_V_per_m2": 14.0, "asymmetry": 0.01, "isotope": "33S", "quadrupole_coupling_size_MHz": 23.4, "highest_NQR_line_MHz": 11.7}, "S2": {"Vzz_1e21_V_per_m2": 15.5, "asymmetry": 0.07, "isotope": "33S", "quadrupole_coupling_size_MHz": 25.9, "highest_NQR_line_MHz": 13.0}, "S3": {"Vzz_1e21_V_per_m2": 15.0, "asymmetry": 0.1, "isotope": "33S", "quadrupole_coupling_size_MHz": 25.2, "highest_NQR_line_MHz": 12.6}}}, "structure": {"cell": {"a": 14.056, "b": 7.744, "c": 6.172}, "sites": [["Li", "4a", 0, 0, 0], ["Li", "4c", 0.0874, 0.25, 0.3724], ["Li", "8d", 0.1778, 0.5012, 0.8135], ["Ge", "4c", 0.4112, 0.25, 0.851], ["S", "4c", 0.0621, 0.25, 0.7684], ["S", "4c", 0.414, 0.25, 0.2091], ["S", "8d", 0.1563, 0.5141, 0.2186]], "relaxed_in": "r²SCAN", "starting_structure": "a measured one from the Crystallography Open Database"}, "ground_state": {"method": "r²SCAN", "program": "dft", "energy_above_hull_meV_per_atom": 0, "magnetic_order": "none"}, "run_times": {"this_property": ["r²SCAN single point with electric field gradients (36 atoms, 60 k-points): 9 s on 16 vCPUs (AMD EPYC)."]}}